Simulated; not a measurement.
{"molecule": "TaCl3I", "what": "The cross section and rate for the ionisation of trichloroiodotantalum by electrons, with its polarisability, in the gas", "formula": "Cl3ITa", "about": "Each species is calculated as one molecule in vacuum, in its lowest form found. Molecules are chosen to fill series, and some have never been made.", "series": ["The ions of MCl3I, in the gas", "The ions of TaCl3X, in the gas", "The ions of TaClₙI, in the gas", "The ions of TaCl₄₋ₙIₙ, in the gas"], "method": {"structure": "The lowest form found of the neutral, a doublet, from starts that the learned potential OrbMol-v2 proposed. It was relaxed in ωB97X-D3(BJ), in PySCF.", "cross_section": "The binary-encounter-Bethe (BEB) model of Kim and Rudd (Phys. Rev. A 50, 3954), a formula with no fitted constant, on the binding and kinetic energies of Hartree–Fock orbitals from PySCF 2.15.1. Those are in def2-TZVP. The level with the largest share (87%) of the orbital that ωB97X-D3(BJ)'s ion lacks is moved to ωB97M-V's vertical ionisation energy, as is any that lies above that, and the others keep Hartree–Fock's energies, which are often too deep. The rates depend strongly on those levels, so they're rougher than the peak. It's the total over all the ions that a collision gives, but leaves out excitation followed by autoionisation. Orbitals of like energies are listed together. Atoms beyond Ne have that basis uncontracted, and SBKJC core potentials, after Huo and Kim (Chem. Phys. Lett. 319, 576). Ionisation from those cores is left out.", "on_G₀W₀'s_levels": "The same sum, on ωB97X-D3(BJ)'s orbitals in that basis, with their binding energies from PySCF's G₀W₀ (density-fitted, by analytic continuation), and with no level moved. Each estimates a band of the photoelectron spectrum, without spin–orbit coupling, though beyond about 20 eV a real band often breaks up into satellites. Levels that DFT puts deeper than 40 eV only keep DFT's energies, and are marked so. A level's make-up is Löwdin's, in the free atoms' orbitals. Each spin has levels of its own, which only roughly stand for the ion's multiplets.", "dipole_and_polarisability": "ωB97M-V without its VV10 term, in PySCF, with all electrons in x2c-TZVPPall and diffuse functions. The polarisability is the electronic part alone, from the dipole in small static fields."}, "checks_against_measurements": ["On 1 measured peak cross section of a transition metal's compound, BEB on Hartree–Fock's levels is off by 0.30 Å² (2.0%), but that is too few to judge. BEB on G₀W₀'s levels is off by 9.7%.", "The rates, and the cross sections away from the peak, aren't checked.", "On 23 measured first photoelectron bands of transition metals' compounds (mostly closed shells), G₀W₀ is off by a mean of 0.25 eV (2.6%) and at most 0.7 eV, which passes the limit of 5% that was set beforehand. Their deeper levels aren't checked.", "On 16 measured polarisabilities (of hydrides, halides, three metallocenes and OsO4), ωB97M-V is off by a mean of 0.31 Å³ (3.6%), which passes the limit of 6% that was set beforehand, as do its trends. It had no case like this one, so this counts as unchecked."], "vertical_ionisation_energy_eV": {"ωB97M-V": 7.48, "PBE0-D3(BJ)": 7.3, "r²SCAN-D4": 7.15, "B2GP-PLYP-D3(BJ)": 7.09, "CCSD(T)": 7.19}, "Hartree–Fock_orbitals_[binding_eV,kinetic_eV,electrons]": [[9.2, 35.3, 1, "moved to the ionisation energy"], [10.9, 14.3, 3], [11.5, 19.7, 1], [12.6, 18.3, 2], [12.9, 23.9, 2], [13.5, 22.2, 3], [13.9, 22.2, 4], [14.4, 21.7, 2], [14.9, 26.4, 5], [15.7, 24.0, 2], [24.7, 11.1, 2], [30.0, 15.8, 6], [50.6, 46.8, 1], [51.7, 46.4, 2], [52.9, 46.1, 3], [91.0, 36.0, 2]], "BEB_cross_section_Å²": {"8 eV": 0.0636, "10 eV": 0.317, "12 eV": 0.843, "15 eV": 2.79, "20 eV": 7.42, "30 eV": 13.0, "50 eV": 17.1, "70 eV": 17.6, "100 eV": 16.8, "200 eV": 12.9, "500 eV": 7.36, "1000 eV": 4.41}, "its_peak": {"eV": 67, "Å²": 17.7}, "BEB_rate_coefficient_for_Maxwellian_electrons_m³_per_s": {"kT = 2 eV": {"value": 5.9e-16, "with_the_methods'_highest_and_lowest_ionisation_energies": [5.9e-16, 6.8e-16]}, "kT = 3 eV": {"value": 4.2e-15, "with_the_methods'_highest_and_lowest_ionisation_energies": [4.2e-15, 4.6e-15]}, "kT = 5 eV": {"value": 2.6e-14, "with_the_methods'_highest_and_lowest_ionisation_energies": [2.6e-14, 2.7e-14]}, "kT = 10 eV": {"value": 1.3e-13, "with_the_methods'_highest_and_lowest_ionisation_energies": [1.3e-13, 1.3e-13]}}, "on_G₀W₀'s_levels": {"G₀W₀_levels_[binding_eV,kinetic_eV,electrons,make-up]": [[7.3, 38.8, 1, "57% Ta 5d, 22% Cl 3p"], [10.4, 15.2, 3, "83% I 5p"], [10.7, 16.8, 1, "73% I 5p"], [11.8, 19.0, 2, "68% I 5p"], [12.0, 24.3, 2, "99% Cl 3p"], [12.5, 22.1, 3, "86% Cl 3p"], [12.8, 22.4, 4, "87% Cl 3p"], [13.3, 22.9, 3, "75% Cl 3p, 22% Ta 5d"], [13.7, 26.8, 4, "77% Cl 3p"], [14.4, 23.9, 2, "78% Cl 3p"], [21.2, 11.3, 2, "90% I 5s"], [25.1, 15.9, 6, "90% Cl 3s"], [46.5, 46.5, 2, "98% Ta 5p", "DFT's"], [47.3, 46.2, 4, "98% Ta 5p", "DFT's"], [81.5, 36.5, 2, "98% Ta 5s", "DFT's"]], "BEB_cross_section_Å²": {"8 eV": 0.0845, "10 eV": 0.335, "12 eV": 1.1, "15 eV": 4.11, "20 eV": 9.33, "30 eV": 15.6, "50 eV": 19.8, "70 eV": 20.2, "100 eV": 19.0, "200 eV": 14.4, "500 eV": 8.16, "1000 eV": 4.87}, "its_peak": {"eV": 64, "Å²": 20.3}, "BEB_rate_coefficient_for_Maxwellian_electrons_m³_per_s": {"kT = 2 eV": 7.8e-16, "kT = 3 eV": 5.6e-15, "kT = 5 eV": 3.4e-14, "kT = 10 eV": 1.6e-13}, "agreement": "Its first level, at 7.30 eV, is 2% below ωB97M-V's vertical ionisation energy without its spin–orbit shift. Its peak is 15% above that on Hartree–Fock's levels, and its rate at kT = 3 eV is 32% above theirs."}, "in_ωB97M-V": {"dipole_moment_D": 0.33, "mean_polarisability_Å³": 18.1}, "atoms_in_ωB97X-D3(BJ)_Å": "Ta 0.000 0.000 0.000; Cl 0.682 -2.007 -0.819; Cl -2.175 0.424 0.501; Cl 0.535 1.506 -1.617; I 1.260 0.253 2.258", "run_times": ["ωB97X-D3(BJ) relaxations of a neutral species, with its vibrations, and its single points in four functionals and with spin–orbit coupling, and its ions at that structure, its Hartree–Fock orbitals and its dipole in small fields, in PySCF (5 atoms): 878 s on 8 vCPUs (AMD EPYC).", "ωB97X-D3(BJ) single points of a neutral and its cation, with the neutral's Hartree–Fock orbitals and G0W0 levels, in PySCF (5 atoms): 107 s on 8 vCPUs (AMD EPYC)."]}